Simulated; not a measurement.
{"material": "amorphous Mg₀.₇Hf₀.₃O₀.₉₅N₀.₂₄ on 4H-SiC", "family": "amorphous insulators on GaN and silicon carbide", "design": {"channel": "4H-SiC", "host": "Mg", "guest": "Hf", "share": 0.3, "nitrogen": 0.2}, "what": "one cell of amorphous Mg₀.₇Hf₀.₃O₀.₉₅N₀.₂₄", "formula": "Hf17Mg40N14O53", "method": "Quenched from the melt with the learned potential PET-MAD, which also gave the vibrations, and relaxed with its cell in r²SCAN (our DFT code). The gap with vibrations is from one snapshot, so its difference from the gap at rest is noisy. A gap is at Γ. It passes over one filled level for every 20 anions, and up to as many empty ones that are spread over fewer than ten atoms. The optical permittivity is from r²SCAN in VASP.", "check_against_measurements": {"summary": "Barriers for holes were compared with 18 photoemission values from three groups, mostly of simple oxides on GaN. A change of insulator within one group's values was 0.63 eV off, against 1.03 eV for predicting no change, but among the metal oxides alone it was hardly better than predicting no change. Barriers for electrons failed the same check (1.6 eV off, no better than no change), and oxynitrides, the interface's own dipole and the other properties are unchecked.", "properties": {"barrier for holes": {"bar": "missed, with an error in a change of 0.63 eV, where 0.5 was allowed and predicting no change gives 1.03", "least_change_taken_as_resolved": "0.65 eV"}}, "failed": {"barrier for electrons": "an error in a change of 1.63 eV, against a bar of 0.50 and 1.60 for predicting no change"}}, "known_limit": "Against 12 measured cases on GaN and SiC, ten of this method's conduction edges were within about 0.8 eV, as often high as low. MgO's was about 3 eV too low, and that of an oxide of Al and Ti 1.5 eV too high. So a change in the barrier for electrons between insulators was no better than predicting none.", "caveats": ["By our own rule, a cell is partly crystallised if its cations' strongest Bragg peak is over half a perfect crystal's. Glassy ones have 0.15 to 0.4 of it, and some lie between.", "The hybrid's gaps of these glasses can miss those of real films by about 2 eV either way. Silica's is 9.9 eV against a measured 8.9 (Afanas'ev and Stesmans, 2000), and MgO's barriers on GaN are 2.3 eV for holes and 0.1 for electrons, against a measured 1.2 and 2.8 (Supardan and colleagues, 2019)."], "quench_ps": 14.7, "partly_crystallised": false, "density_g_cm3": 5.83, "optical_permittivity_zz": 3.929, "gap_ev": {"r2scan": 3.492, "hse06": 4.226, "dielectric_dependent_pbe0": 4.989, "dielectric_dependent_pbe0_with_vibrations": 4.779}, "cations": {"Hf": {"anions_around": 5.882, "median_bond_angstrom": 2.116}, "Mg": {"anions_around": 4.95, "median_bond_angstrom": 2.075}}, "largest_force_left_ev_angstrom": 0.03, "structure_from_learned_potential": {"lattice_angstrom": [[11.294, 0.0, 0.0], [0.0, 11.294, 0.0], [0.0, 0.0, 11.294]], "sites_fractional": [["O", 0.8063, 0.8918, 0.6678], ["Mg", 0.7592, 0.1317, 0.4257], ["O", 0.529, 0.4276, 0.1736], ["N", 0.343, 0.8561, 0.1727], ["Hf", 0.4346, 0.3447, 0.7737], ["O", 0.5121, 0.2219, 0.8901], ["Mg", 0.1824, 0.65, 0.8174], ["O", 0.4094, 0.3965, 0.3818], ["Hf", 0.0306, 0.0834, 0.9191], ["O", 0.3484, 0.1642, 0.4602], ["O", 0.5127, 0.4675, 0.8789], ["O", 0.9788, 0.0475, 0.7575], ["Mg", 0.7524, 0.7283, 0.0317], ["N", 0.1937, 0.2865, 0.2879], ["Hf", 0.5072, 0.0455, 0.8154], ["O", 0.113, 0.7895, 0.1461], ["Hf", 0.5461, 0.089, 0.2358], ["Hf", 0.7557, 0.9946, 0.0212], ["Hf", 0.359, 0.3562, 0.2049], ["Hf", 0.2176, 0.8052, 0.5786], ["Mg", 0.819, 0.0807, 0.681], ["Mg", 0.3515, 0.0133, 0.5345], ["Mg", 0.3976, 0.8395, 0.3487], ["Mg", 0.3534, 0.1819, 0.9925], ["Mg", 0.2675, 0.1005, 0.3113], ["Hf", 0.2125, 0.9415, 0.0892], ["Mg", 0.0048, 0.3297, 0.6671], ["O", 0.8635, 0.8723, 0.1412], ["Hf", 0.5929, 0.921, 0.5392], ["O", 0.7593, 0.3313, 0.9781], ["O", 0.8073, 0.98, 0.3484], ["Mg", 0.9358, 0.015, 0.2247], ["O", 0.5147, 0.9757, 0.3799], ["N", 0.3956, 0.1661, 0.1783], ["Mg", 0.26, 0.6733, 0.1263], ["O", 0.5465, 0.8972, 0.7143], ["Mg", 0.957, 0.8552, 0.7662], ["Hf", 0.4766, 0.8489, 0.0399], ["O", 0.9836, 0.7911, 0.3718], ["O", 0.594, 0.6491, 0.6903], ["Mg", 0.9648, 0.5811, 0.7127], ["O", 0.2781, 0.2461, 0.8288], ["Mg", 0.332, 0.5773, 0.3919], ["Mg", 0.6978, 0.865, 0.8031], ["N", 0.7018, 0.7965, 0.4704], ["O", 0.1569, 0.1838, 0.0005], ["O", 0.6787, 0.5615, 0.0181], ["N", 0.6079, 0.9367, 0.131], ["O", 0.687, 0.1559, 0.136], ["O", 0.9558, 0.4652, 0.5566], ["N", 0.6833, 0.0459, 0.8619], ["Hf", 0.0432, 0.6129, 0.4727], ["Mg", 0.0888, 0.2143, 0.1611], ["O", 0.9076, 0.6902, 0.5706], ["O", 0.9399, 0.1942, 0.265], ["N", 0.8313, 0.2633, 0.7317], ["O", 0.4241, 0.6684, 0.046], ["Mg", 0.1417, 0.8453, 0.317], ["N", 0.111, 0.9257, 0.9352], ["Mg", 0.6014, 0.4015, 0.0147], ["N", 0.5757, 0.3458, 0.6508], ["Mg", 0.6102, 0.3785, 0.3267], ["Mg", 0.9842, 0.2076, 0.4361], ["Mg", 0.746, 0.6493, 0.611], ["O", 0.2015, 0.7123, 0.4212], ["Mg", 0.3673, 0.5336, 0.9552], ["Mg", 0.9874, 0.8003, 0.003], ["N", 0.7152, 0.68, 0.224], ["Hf", 0.8811, 0.8745, 0.4974], ["O", 0.1356, 0.6392, 0.6386], ["O", 0.2686, 0.5269, 0.2252], ["O", 0.4399, 0.1212, 0.6689], ["O", 0.1225, 0.0301, 0.2162], ["N", 0.905, 0.1037, 0.0438], ["O", 0.0458, 0.3849, 0.0808], ["O", 0.6666, 0.0786, 0.5647], ["Mg", 0.2589, 0.5103, 0.6325], ["O", 0.9238, 0.0593, 0.5183], ["Mg", 0.0214, 0.5575, 0.9721], ["Mg", 0.9337, 0.7166, 0.2249], ["Mg", 0.0705, 0.0428, 0.6102], ["Mg", 0.6247, 0.5994, 0.8531], ["O", 0.4123, 0.8471, 0.5382], ["N", 0.3832, 0.9802, 0.9395], ["O", 0.9114, 0.6421, 0.0687], ["Hf", 0.8278, 0.2538, 0.1303], ["Mg", 0.7224, 0.8639, 0.2546], ["O", 0.2413, 0.9429, 0.4189], ["Hf", 0.1733, 0.3693, 0.9242], ["O", 0.4699, 0.6732, 0.3228], ["N", 0.6844, 0.5066, 0.4672], ["Hf", 0.6367, 0.6582, 0.379], ["O", 0.9777, 0.548, 0.3131], ["O", 0.2905, 0.7732, 0.7476], ["O", 0.8284, 0.2871, 0.4715], ["Hf", 0.7514, 0.3753, 0.6165], ["Mg", 0.5231, 0.2059, 0.5325], ["O", 0.182, 0.483, 0.4667], ["Mg", 0.449, 0.7365, 0.6735], ["O", 0.1929, 0.5792, 0.9837], ["N", 0.0335, 0.4307, 0.8241], ["Mg", 0.852, 0.4437, 0.3918], ["O", 0.1119, 0.223, 0.5668], ["O", 0.0118, 0.6976, 0.8446], ["Mg", 0.6952, 0.2233, 0.8511], ["O", 0.6054, 0.2068, 0.3638], ["Mg", 0.7954, 0.5348, 0.1437], ["Mg", 0.2668, 0.1812, 0.6702], ["Mg", 0.5469, 0.6043, 0.1493], ["O", 0.8364, 0.8582, 0.9176], ["Mg", 0.2538, 0.925, 0.821], ["O", 0.7903, 0.5193, 0.7374], ["O", 0.2328, 0.0029, 0.6648], ["Mg", 0.859, 0.3963, 0.8517], ["Hf", 0.2577, 0.3205, 0.4543], ["O", 0.0519, 0.8676, 0.5989], ["O", 0.7769, 0.3923, 0.2361], ["O", 0.3875, 0.6017, 0.5655], ["Mg", 0.1094, 0.4537, 0.2366], ["O", 0.3251, 0.3454, 0.6227], ["O", 0.6103, 0.774, 0.9282], ["O", 0.3301, 0.3698, 0.027], ["O", 0.2914, 0.4834, 0.8047], ["Mg", 0.5319, 0.5118, 0.5821]]}, "structure_after_r2scan": {"lattice_angstrom": [[11.112, -0.033, 0.306], [-0.033, 11.445, 0.074], [0.306, 0.074, 11.32]], "sites_fractional": [["O", 0.812, 0.8985, 0.6698], ["Mg", 0.7668, 0.1429, 0.4245], ["O", 0.5233, 0.4328, 0.1697], ["N", 0.3333, 0.8594, 0.1722], ["Hf", 0.4484, 0.3372, 0.7684], ["O", 0.5123, 0.2227, 0.8997], ["Mg", 0.1824, 0.6496, 0.8137], ["O", 0.4099, 0.3909, 0.3768], ["Hf", 0.0543, 0.0962, 0.8966], ["O", 0.3569, 0.1599, 0.4698], ["O", 0.5124, 0.4627, 0.8793], ["O", 0.981, 0.0502, 0.7457], ["Mg", 0.7437, 0.7331, 0.0263], ["N", 0.1834, 0.2757, 0.3002], ["Hf", 0.513, 0.0479, 0.8138], ["O", 0.1071, 0.7852, 0.1393], ["Hf", 0.5589, 0.0941, 0.2391], ["Hf", 0.769, 0.0053, 0.0247], ["Hf", 0.3565, 0.3541, 0.2038], ["Hf", 0.2213, 0.792, 0.5698], ["Mg", 0.8102, 0.0823, 0.699], ["Mg", 0.3553, 0.0036, 0.5268], ["Mg", 0.4003, 0.8395, 0.3406], ["Mg", 0.3683, 0.1749, 0.0143], ["Mg", 0.2729, 0.0922, 0.3136], ["Hf", 0.2084, 0.9503, 0.076], ["Mg", 0.0181, 0.3158, 0.6923], ["O", 0.8688, 0.9048, 0.1466], ["Hf", 0.609, 0.9303, 0.5209], ["O", 0.7569, 0.3378, 0.9846], ["O", 0.7626, 0.9755, 0.3783], ["Mg", 0.9415, 0.998, 0.28], ["O", 0.51, 0.9796, 0.3794], ["N", 0.408, 0.1723, 0.1897], ["Mg", 0.2508, 0.6726, 0.1251], ["O", 0.5467, 0.9093, 0.7018], ["Mg", 0.9669, 0.8686, 0.7731], ["Hf", 0.4748, 0.8522, 0.0419], ["O", 0.9764, 0.8269, 0.3502], ["O", 0.5881, 0.6445, 0.6909], ["Mg", 0.9626, 0.5891, 0.7173], ["O", 0.1467, 0.2417, 0.8139], ["Mg", 0.3303, 0.5697, 0.3879], ["Mg", 0.6977, 0.8705, 0.8052], ["N", 0.7021, 0.7821, 0.4824], ["O", 0.1922, 0.1308, 0.0242], ["O", 0.6783, 0.5675, 0.0127], ["N", 0.6078, 0.9388, 0.129], ["O", 0.7051, 0.1523, 0.1363], ["O", 0.9615, 0.4566, 0.5768], ["N", 0.6884, 0.0464, 0.861], ["Hf", 0.0499, 0.5859, 0.4801], ["Mg", 0.096, 0.1889, 0.1659], ["O", 0.9136, 0.6848, 0.561], ["O", 0.9315, 0.1778, 0.2621], ["N", 0.8316, 0.2686, 0.7389], ["O", 0.4165, 0.6663, 0.0424], ["Mg", 0.1511, 0.8491, 0.3057], ["N", 0.1109, 0.9276, 0.9246], ["Mg", 0.6015, 0.4095, 0.0135], ["N", 0.5823, 0.3528, 0.6465], ["Mg", 0.6021, 0.3794, 0.3229], ["Mg", 0.0033, 0.2107, 0.4232], ["Mg", 0.7439, 0.6465, 0.6053], ["O", 0.1927, 0.705, 0.4146], ["Mg", 0.3621, 0.525, 0.9577], ["Mg", 0.9829, 0.8189, 0.0106], ["N", 0.7071, 0.6877, 0.222], ["Hf", 0.8872, 0.8643, 0.5041], ["O", 0.1386, 0.6301, 0.6394], ["O", 0.2622, 0.518, 0.2216], ["O", 0.4315, 0.1561, 0.7022], ["O", 0.1256, 0.0191, 0.227], ["N", 0.9137, 0.128, 0.0069], ["O", 0.0381, 0.3511, 0.0886], ["O", 0.6662, 0.0915, 0.5735], ["Mg", 0.2652, 0.5039, 0.6351], ["O", 0.9519, 0.045, 0.4758], ["Mg", 0.0091, 0.5875, 0.9609], ["Mg", 0.951, 0.7149, 0.2265], ["Mg", 0.078, 0.0362, 0.5936], ["Mg", 0.6163, 0.6039, 0.8529], ["O", 0.417, 0.8408, 0.5298], ["N", 0.3871, 0.9759, 0.9376], ["O", 0.9052, 0.6558, 0.074], ["Hf", 0.8502, 0.2589, 0.1214], ["Mg", 0.723, 0.8667, 0.2505], ["O", 0.2438, 0.936, 0.4204], ["Hf", 0.1506, 0.3847, 0.9256], ["O", 0.4626, 0.6719, 0.3147], ["N", 0.6847, 0.5086, 0.4571], ["Hf", 0.6286, 0.6601, 0.3804], ["O", 0.9836, 0.5451, 0.3171], ["O", 0.2915, 0.7682, 0.7405], ["O", 0.8447, 0.2918, 0.4684], ["Hf", 0.7702, 0.3761, 0.6174], ["Mg", 0.5274, 0.2103, 0.5373], ["O", 0.1917, 0.4735, 0.4748], ["Mg", 0.4558, 0.7432, 0.6664], ["O", 0.182, 0.5747, 0.9864], ["N", 0.0172, 0.457, 0.8388], ["Mg", 0.8424, 0.4414, 0.3757], ["O", 0.1145, 0.2188, 0.5635], ["O", 0.0118, 0.7099, 0.8391], ["Mg", 0.7049, 0.2197, 0.8743], ["O", 0.6122, 0.2116, 0.3659], ["Mg", 0.785, 0.5434, 0.1414], ["Mg", 0.2556, 0.1793, 0.6774], ["Mg", 0.5344, 0.6092, 0.1516], ["O", 0.8336, 0.8608, 0.9233], ["Mg", 0.2622, 0.9183, 0.8128], ["O", 0.7855, 0.5255, 0.734], ["O", 0.2395, 0.0058, 0.6647], ["Mg", 0.8444, 0.4123, 0.8534], ["Hf", 0.2596, 0.3095, 0.4611], ["O", 0.0573, 0.8618, 0.6001], ["O", 0.7793, 0.3959, 0.2263], ["O", 0.391, 0.6001, 0.5571], ["Mg", 0.104, 0.4377, 0.2305], ["O", 0.3214, 0.3393, 0.632], ["O", 0.6042, 0.7734, 0.922], ["O", 0.314, 0.356, 0.0267], ["O", 0.2868, 0.4731, 0.8087], ["Mg", 0.5365, 0.5143, 0.5846]]}, "run_times": ["r²SCAN and HSE06 on the channel's crystal in our DFT code (8 atoms): 8 s on 16 vCPUs (Intel Xeon).", "melt, quench and vibrations of the glass with PET-MAD, 6 runs (124 atoms): 1,098 to 3,305 s each on 4 vCPUs (AMD EPYC, Intel Xeon).", "r²SCAN relaxation of the glass in our DFT code, 6 runs (124 atoms): 151 to 532 s each on 16 vCPUs (AMD EPYC, Intel Xeon).", "levels of the glass in our DFT code, once with HSE06 and twice with dielectric-dependent PBE0, 6 runs (124 atoms): 414 to 1,135 s each on 16 vCPUs (AMD EPYC, Intel Xeon).", "melt and quench of the insulator on the channel with PET-MAD, 10 runs (288 atoms): 795 to 2,026 s each on 16 vCPUs (AMD EPYC, Intel Xeon).", "r²SCAN relaxation of the stack in our DFT code, 10 runs (384 atoms): 211 to 414 s each on 16 vCPUs (AMD EPYC, Intel Xeon)."]}